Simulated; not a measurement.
{"property": "XPS core-level shifts at a defect", "host": "β-Si₃N₄", "formula": "Si3N4", "space_group": "P6_3/m", "defect": "Ge on a site of Si next to a vacancy of Si", "symbol": "Ge_Si–v_Si(-2)", "charge": -2, "series": ["Core-level shifts of Ge in β-Si₃N₄", "Core-level shifts of the host's atoms around a guest on a site of Si next to a vacancy of Si in β-Si₃N₄"], "method": "Every value is calculated by DFT, and not measured, in the plane-wave PAW program VASP 6.6.1. The cell has 168 sites, on a lattice from r²SCAN in our DFT code, with one mean-value k-point, a cutoff of 410 eV, a finer grid for the density than usual and the PAW files Ge_d_GW, N and Si_GW. The start is the lowest state of this charge in an earlier search of many sites, shapes and spins, in r²SCAN and HSE06. Its relaxation is in the meta-GGA r²SCAN, as a closed shell. That state's bonds, charges and core levels are used to choose at most three atoms, within 5.5 Å of the defect. On that structure, r²SCAN, the screened hybrid HSE06 and the GGA PBEsol give each one's binding energy as the difference of two total energies (ΔSCF), without and with a whole core hole. Its electron leaves the cell, the valence electrons relax, and the atoms and the other core electrons are held. The hole has no spin, and there is no spin–orbit coupling. Such an energy holds a constant of the PAW file, so only its shift is given, from a reference in the same supercell. Our own code aligns each cell with the perfect one by its far atoms' core levels, and takes out the potential of a charged defect's images, as Kumagai and Oba's point charges (Phys. Rev. B 89, 195205) in the crystal's calculated static permittivity. Bader charges are from critic2, with the smooth valence density summed in the whole density's basins, so they can differ from all-electron ones. The warm-ups start from neutral atoms' density, which in a charged cell draws a harmless warning from VASP's mixer (BRMIX).", "definitions": "A positive shift is to a higher binding energy. It's that between two peaks of one sample, with one Fermi level, in the limit of few defects. A defect that moves the Fermi level also moves all the peaks together, which isn't counted. A charged defect's own potential is counted, with no screening by free carriers or by a nearby defect of the other sign. The initial-state part is from the Kohn–Sham core level in the ground state, and the screening part is the rest, which is negative where the electrons screen the hole better than at the reference. The final state is the one that an SCF with a closed shell reached, and there are no satellites, widths or intensities. Few atoms lie beside a dilute defect, so a shift doesn't show that its peak could be seen. A small v is a vacancy.", "lab_check": "This method missed its lab check, whose mark was a mean miss of 25%. On 36 shifts of a host's atom with one or two known bonds changed, r²SCAN's mean miss was 0.63 eV, or 56% of the measured shifts' mean size (59% in HSE06 and 52% in PBEsol). Of the 34 that were measured at 0.3 eV or more, it gave 33 the right sign and 1 almost no shift, but it gave the smaller shift of Si–H in silicon the wrong sign. All are lines of O, C, Si, Ge or As, so no metal's line was checked, and none was measured at a lone defect in a bulk crystal. They are of the same bond at a surface, at an interface or in a film, where its strain, screening and charge differ. Our shift was too large in 13 of the 14 where our defect was charged (mostly O–H), and too small in 15 of the 22 where it was neutral. On 6 shifts between two forms of a guest, mostly in heavily doped or implanted samples, r²SCAN's mean miss was 2.55 eV (89%), with every sign right. Most of that miss is from two shifts in SiO₂ between forms of opposite charge, which it made about 2.5 times too large.", "known_error": "In our tests in r²SCAN, a cell about twice as large moved 35 shifts at 16 charged defects by a mean 0.02 eV (1.5% of their mean size) and at most 0.08, and 12 shifts at 6 neutral ones by a mean 0.04 eV (6%) and at most 0.15, at a deep defect in silicon. A cutoff of 600 eV with harder PAW files for the light elements moved 20 shifts by a mean 0.01 eV (0.7%). Like atoms' core levels in the perfect cells differ by up to 0.04 eV, and mostly by under 0.01, so a shift of under 0.1 eV means little. Searching 61 defects again, with three times the random moves, found a lower state at 7 of their 183 stable charges (4%).", "lines": [{"line": "Ge 2p", "atom": "Ge2", "which": "the defect's own Ge", "neighbours_in_r²SCAN": "4 N at 1.80 to 1.88 Å", "Bader_charge_in_r²SCAN_e": 2.14, "against": "the line of Ge_Si(0) in the same crystal", "shift_eV": {"r²SCAN": -0.82, "HSE06": -0.77, "PBEsol": -0.82}, "agreement_between_methods": "The three methods agree on the sign. They span 0.05 eV, or 6% of their mean size.", "parts_in_r²SCAN_eV": {"initial_state": -0.73, "screening": -0.09}, "alignment_and_images_included_in_r²SCAN_eV": -0.96, "reference_sites_in_r²SCAN": [{"neighbours": "4 N at 1.82 Å", "Bader_charge_e": 2.19}]}, {"line": "N 1s", "atom": "N1", "which": "part of the defect itself, on no site of N's own or sharing one", "neighbours_in_r²SCAN": "1 N at 1.49 Å, 1 Si at 1.76 Å and 1 Ge at 1.80 Å", "Bader_charge_in_r²SCAN_e": -1.27, "against": "the mean line of N's sites in the perfect crystal", "shift_eV": {"r²SCAN": 0.17, "HSE06": 0.21, "PBEsol": 0.19}, "agreement_between_methods": "The three methods agree on the sign. They span 0.04 eV, or 21% of their mean size.", "parts_in_r²SCAN_eV": {"initial_state": 0.4, "screening": -0.23}, "alignment_and_images_included_in_r²SCAN_eV": -0.97, "reference_sites_in_r²SCAN": [{"share": 0.75, "neighbours": "3 Si at 1.73 to 1.74 Å", "Bader_charge_e": -2.33, "shift_from_the_mean_eV": 0.1}, {"share": 0.25, "neighbours": "3 Si at 1.73 Å", "Bader_charge_e": -2.33, "shift_from_the_mean_eV": -0.3}]}, {"line": "N 1s", "atom": "N6", "which": "of the N at and around the defect, the one with the largest initial-state shift, which is on or near a site of its own, 1.9 Å from the nearest part of the defect", "neighbours_in_r²SCAN": "2 Si at 1.62 to 1.63 Å", "Bader_charge_in_r²SCAN_e": -2.24, "against": "the line of N on the same kind of site in the perfect crystal", "shift_eV": {"r²SCAN": -3.55, "HSE06": -3.58, "PBEsol": -3.4}, "shift_from_the_mean_line_of_all_its_sites_eV": {"r²SCAN": -3.45, "HSE06": -3.48, "PBEsol": -3.3}, "agreement_between_methods": "The three methods agree on the sign. They span 0.18 eV, or 5% of their mean size.", "parts_in_r²SCAN_eV": {"initial_state": -3.36, "screening": -0.19}, "alignment_and_images_included_in_r²SCAN_eV": -0.94, "reference_sites_in_r²SCAN": [{"is_this_atom's": true, "share": 0.75, "neighbours": "3 Si at 1.73 to 1.74 Å", "Bader_charge_e": -2.33, "shift_from_the_mean_eV": 0.1}, {"share": 0.25, "neighbours": "3 Si at 1.73 Å", "Bader_charge_e": -2.33, "shift_from_the_mean_eV": -0.3}]}], "structure_in_r²SCAN": {"shape": "One N lies between the sites, with 1 N at 1.49 Å, 1 Si at 1.76 Å and 1 Ge at 1.80 Å. One Ge lies between the sites, with 4 N at 1.80 to 1.88 Å. A 4-fold site of Si is empty, 2.80 Å from the N and 2.25 Å from the Ge. A 3-fold site of N is empty, 1.08 Å from the N and 1.59 Å from the Ge. The two empty sites are 1.73 Å apart. Those two atoms are 1.80 Å apart. The empty site of N is of kind 2 of 2, which has 3 Si at 1.73 Å in the perfect crystal.", "largest_force_eV_per_Å": 0.03, "nearest_and_most_shifted_atoms": {"columns": "atom, x, y and z (Å from the defect's middle), Bader charge (e), and initial-state shift (eV; Ge 2p, N 1s and Si 2p) from its own site in the perfect crystal, or for one of the defect's own atoms from its reference", "rows": ["N1 1.142 -0.576 0.001 -1.27 +0.40", "Ge2 -0.624 -0.946 -0.001 +2.14 -0.73", "N3 1.871 -1.879 0.000 -1.56 +0.65", "Si4 2.174 0.845 0.001 +3.09 -0.60", "N5 -2.243 0.002 0.002 -2.05 -0.68", "N6 -0.871 2.284 -1.554 -2.24 -3.36", "N7 -0.870 2.283 1.561 -2.24 -3.36", "N8 -0.730 -1.978 1.539 -2.12 -0.90", "N9 -0.728 -1.979 -1.541 -2.12 -0.90", "N10 2.985 0.543 1.504 -2.34 -0.91", "N11 2.986 0.543 -1.501 -2.34 -0.91", "N12 1.824 2.547 0.003 -2.31 -0.63", "Si13 -0.942 1.328 -2.856 +3.10 -1.90", "Si14 2.632 -2.531 1.462 +3.09 -0.53", "Si15 2.632 -2.531 -1.463 +3.09 -0.54", "Si16 -0.943 1.328 2.864 +3.10 -1.90", "Si17 -1.151 3.884 1.451 +3.10 -1.90", "Si18 -1.153 3.885 -1.449 +3.10 -1.91", "N19 -1.982 4.418 0.001 -2.34 -1.30", "N20 -0.991 2.217 -4.391 -2.34 -1.11"]}, "references": {"Ge_Si(0)": "One Ge lies on a 4-fold site of Si, with 4 N at 1.82 Å."}, "primitive_cell_Å": ["0.0000 0.0000 -2.9061", "3.8027 -6.5865 0.0000", "-7.6055 0.0000 0.0000"], "supercell_matrix": [[0, 2, 1], [0, 1, -1], [-4, -1, 0]], "nearest_image_Å": 13.2}, "run_times": ["r²SCAN relaxation in VASP, with core levels and a triplet's single point, 2 runs (167 to 168 atoms): 635 to 1,408 s each on 16 vCPUs (AMD EPYC).", "r²SCAN relaxation of the perfect cell in VASP, with core levels (168 atoms): 312 s on 16 vCPUs (AMD EPYC).", "r²SCAN single point in VASP, and its Bader charges in critic2, 3 runs (167 to 168 atoms): 423 to 460 s each on 16 vCPUs (AMD EPYC).", "r²SCAN single points without a core hole and with each, in VASP, from a semilocal warm-up, 3 runs (167 to 168 atoms): 261 to 901 s each on 16 vCPUs (AMD EPYC, Intel Xeon).", "HSE06 single point without a core hole, in VASP, from a semilocal warm-up, 3 runs (167 to 168 atoms): 697 to 1,072 s each on 16 vCPUs (AMD EPYC, Intel Xeon).", "HSE06 single point with a core hole, in VASP, from a semilocal warm-up, 6 runs (167 to 168 atoms): 642 to 1,192 s each on 16 vCPUs (AMD EPYC, Intel Xeon).", "PBEsol single points without a core hole and with each, in VASP, from a semilocal warm-up, 3 runs (167 to 168 atoms): 326 to 517 s each on 16 vCPUs (AMD EPYC, Intel Xeon).", "PBEsol single point without a core hole, in VASP, from a semilocal warm-up (168 atoms): 283 s on 16 vCPUs (AMD EPYC)."]}